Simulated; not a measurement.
{"formula": "Cu2MgF6", "space_group": "Pnnm", "property": "refractive index and optical absorption", "method": {"name": "r²SCAN by independent particles, moved to HSE06's gap, without excitons, local fields, phonons or spin–orbit coupling", "program": "dft", "known_error": "We have no test on magnets, and in our tests on 54 other crystals with direct gaps over 1.2 eV, it missed the refractive index measured below the gap by 3% on average."}, "notes": ["The onsets share the error of HSE06's gap. In our tests on 44 magnetic insulators of 3d metals, HSE06 missed the measured gap, mostly an edge of absorption, by 0.7 eV on average, and was usually too wide.", "Coordinates of k are in the reciprocal axes of the conventional cell.", "The remaining notes are on the crystal's structure and ground state.", "r²SCAN can choose the wrong magnetic order, or give one to a crystal that really has none."], "caution": "Some of these results are doubtful; see the notes after them.", "values": {"refractive_index_at_long_wavelengths": 1.49, "electronic_permittivity": 2.21, "refractive_index_at_589_nm": 1.5, "refractive_index_at_589_nm_by_polarisation": {"along a": 1.48, "along b": 1.51, "along c": 1.52}, "birefringence_at_long_wavelengths": 0.034, "birefringence_at_589_nm": 0.033, "abbe_number": 43, "onset_of_direct_absorption_at_1_per_μm_eV": 4.85, "onset_above_band_gap_eV": 0.01, "onset_of_direct_absorption_at_10_per_μm_eV": 4.86, "direct_absorption_at_589_nm_per_μm": 0, "efficiency_of_an_ideal_solar_cell_0.5_μm_thick_by_direct_absorption_percent": 0.0}, "structure": {"cell": {"a": 4.578, "b": 5.567, "c": 8.366}, "sites": [["Cu", "4e", 0, 0, 0.181], ["Mg", "2c", 0, 0.5, 0], ["F", "4g", 0.1855, 0.1673, 0], ["F", "8h", 0.2487, 0.1403, 0.3335]], "relaxed_in": "r²SCAN", "starting_structure": "a calculated one from the Alexandria database"}, "ground_state": {"method": "r²SCAN", "program": "dft", "energy_above_hull_meV_per_atom": 51, "magnetic_order": "antiferromagnetic"}, "notes_on_the_results": {"notes": ["Every transition is moved up by 3.43 eV, which makes the least direct gap 4.85 eV, as in HSE06. That is also its band gap, to within 0.02 eV.", "The transition across r²SCAN's least direct gap, at the zone-boundary point k = (0, 0, 0.5), is weak: its Kane energy 2|p|²/m is 0.09 eV, as a mean over polarisations (0.14 along a, 0.14 along b and 0.00 along c). That is summed over the 2 transitions within about 0.03 eV of the lowest. No transition at that point up to 3.0 eV higher has a mean Kane energy of 1 eV. But absorption is strong just above that gap, so the transition across the least direct gap doesn't describe the edge.", "The polarisations' onsets lie close together: their spread, from where one reaches 1 per μm to where all do, is 0.01 eV.", "Up to 12 eV, the mean ε₂, smoothed, has peaks of 2.0 at 5.1 eV, 0.34 at 6.3 eV, 1.9 at 8.6 eV and 0.66 at 10.5 eV.", "The shift exceeds the gap that it corrects, so the strength of the absorption near the edge is uncertain. Where that absorption is strong, the index is uncertain too, even at long wavelengths. In a magnet one shift for all transitions is crude, and those within an ion's own shell, which colour many such crystals, are missing.", "The remaining notes are on the crystal's structure and ground state.", "Without a U, the gap in r²SCAN of a compound with moments on an open d shell can be several times too narrow."]}, "run_times": {"this_property": ["HSE06 single point with band energies (18 atoms, 32 k-points, bands at 1 k-point, spin-polarised): 80 s on 16 vCPUs (AMD EPYC).", "r²SCAN single point with independent-particle optics, 2 runs (18 atoms, 180 k-points, spin-polarised): 44 s (1 k-point for the optics, 23 empty bands) and 6.1 min (49 empty bands) on 16 vCPUs (AMD EPYC).", "Together these used 2.2 vCPU-hours."]}}